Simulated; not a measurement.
{"formula": "Ag2MgSiSe3S", "space_group": "Cm", "property": "piezoelectric response", "method": {"name": "r²SCAN, from the Berry phases and stresses of strained cells, the Born charges and the vibrations at Γ, at 0 K", "program": "dft", "known_error": "In our tests of r²SCAN on three crystals like wurtzite, d₃₃ was 2 to 20% from the measured one, and a soft crystal's coefficients, or those whose electrons' and atoms' parts largely cancel, can be much further off."}, "notes": ["The coefficients are the independent ones of one domain, in Voigt's notation, with x along a and y in the plane of a and b. e is for a held strain, and d for a free crystal.", "The remaining notes are on the crystal's structure and ground state.", "r²SCAN puts Cu's and Ag's filled d levels too high, so such a compound's gap is typically 0.6 to 1.1 eV too narrow, and can close."], "structure": {"cell": {"a": 7.998, "b": 8.095, "c": 7.183, "beta": 123.52}, "sites": [["Ag", "4b", 0, 0.2327, 0], ["Mg", "2a", 0.4898, 0, 0.482], ["Si", "2a", 1.0006, 0, 0.4858], ["Se", "2a", 0.6573, 0, 0.2548], ["Se", "4b", 0.1082, 0.2273, 0.7121], ["S", "2a", 0.1167, 0, 0.2787]], "relaxed_in": "r²SCAN", "starting_structure": "a calculated one from the Open Quantum Materials Database"}, "values": {"largest_longitudinal_e_C_per_m2": 0.3, "largest_longitudinal_d_pC_per_N": 7.5, "largest_shear_d_pC_per_N": 13.6, "size_of_hydrostatic_d_pC_per_N": 0.6, "largest_longitudinal_g_mV_m_per_N": 95.5, "largest_thickness_coupling_k2_percent": 1.5, "largest_shear_thickness_coupling_k2_percent": 4.1, "largest_clamped_film_e31f_C_per_m2": 0.31, "largest_harvesting_figure_GPa": 1.3, "e_C_per_m2": {"e11": -0.03, "e12": 0.01, "e13": 0.03, "e15": -0.19, "e24": 0.22, "e26": 0.02, "e31": -0.27, "e32": 0.32, "e33": 0.04, "e35": 0.01}, "d_pC_per_N": {"d11": -1.0, "d12": -0.1, "d13": 1.1, "d15": -9.5, "d24": 12.3, "d26": 1.8, "d31": -6.8, "d32": 6.8, "d33": 0.5, "d35": 0.3}, "elastic_constants_GPa": {"C11": 81.7, "C12": 37.8, "C13": 47.7, "C22": 80.5, "C23": 48.3, "C33": 72.3, "C44": 17.8, "C55": 20.2, "C66": 9.9, "C15": -0.6, "C25": -0.7, "C35": -0.5, "C46": -0.1}}, "ground_state": {"method": "r²SCAN", "program": "dft", "energy_above_hull_meV_per_atom": 53, "magnetic_order": "none"}, "notes_on_the_results": {"notes": ["The longitudinal e is largest in size along (x, y, z) = (0.00, 0.80, 0.59), at +0.30 C/m². Of that, −0.58 comes from the electrons with the atoms held, and +0.88 from the atoms' shifts.", "A plate's most nearly longitudinal thickness vibration has a coupling k² of up to 1.5%, with the plate's normal along (x, y, z) = (0.03, 0.80, 0.61). Along it, the static permittivity with the cell held is 8.5, and the stiffness against stretching is 81 GPa. A shear thickness vibration's k² is up to 4.1%, with the normal along (x, y, z) = (0.53, 0.47, 0.71). Its motion is along (x, y, z) = (−0.70, 0.71, 0.07), with an e of 0.26 C/m² in size and a stiffness at zero field of 20.2 GPa. The static permittivity along that normal is 8.5.", "In a film that its substrate holds in the plane, the transverse coefficient e₃₁,f, which is the charge on its faces for a stretch in the plane, is up to 0.31 C/m² in size, with the film's normal along (x, y, z) = (0.03, 0.77, 0.63). With that normal, e₃₁,f is −0.31 C/m² for a stretch along (x, y, z) = (0.99, −0.09, 0.07), against −0.24 for one across that. Of the −0.31, +0.55 comes from the electrons with the atoms held, and −0.86 from the atoms' shifts. The harvesting figure e₃₁,f²/ε is up to 1.3 GPa, with the normal along (x, y, z) = (0.03, 0.77, 0.63), where the film's relative permittivity is 8.6.", "In size, the largest longitudinal d is 7.5 pC/N, along (x, y, z) = (0.04, 0.81, 0.58). The largest voltage coefficient g of a plate with electrodes on its faces, which is d over the free crystal's permittivity, both along its normal, is 95.5 mV m/N, along (x, y, z) = (0.04, 0.81, 0.59). The largest shear coefficient of any cut is 13.6 pC/N in size, with the field along (x, y, z) = (0.03, 0.00, 1.00), and the shear in the plane normal to the field. The hydrostatic coefficient, which is the polarisation that an equal pressure on all sides gives, is 0.6 pC/N in size."]}, "run_times": {"this_property": ["r²SCAN DFPT Γ-point phonons, permittivity and Born charges with their ground state (8 atoms, 128 k-points, further k-points of its own for the field's response): 88 s on 16 vCPUs (AMD EPYC).", "r²SCAN single point with Berry-phase polarisation, 9 runs (8 atoms, 180 k-points): 42 to 97 s each on 4 vCPUs (AMD EPYC), summing to 10 min.", "Together these used 64 vCPU-minutes."]}}